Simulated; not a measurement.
{"formula": "Fr2CrCl5·4H2O", "space_group": "C2/c", "property": "Bader charges", "method": {"name": "r²SCAN+U (U = 1 eV on Cr), with Bader's analysis of the density", "program": "our DFT code", "known_error": "In our tests on over 100 crystals, our DFT code's and VASP's mean charges of an element differed by 0.01 e in the median, and by about 0.3 e at most, in perchlorates, where our DFT code's match a calculation with all the electrons."}, "notes": ["Sites are numbered by element in the order of the structure's list, and are given only where an element's atoms differ by 0.05 e or more.", "A Bader charge is not an oxidation state: in a salt it's usually smaller, and in an alloy it also counts how the atoms share the space.", "Our own script averages the atoms' charges, and gives any maximum of the density on a bond between two like atoms of a non-metal or metalloid to those atoms.", "The values leave out spin–orbit coupling.", "The remaining notes are on the crystal's structure and ground state.", "Nearly all the compounds of Fr from which the hull is built are copies of like elements' compounds, so a missing competing phase is likelier than usual.", "In our tests on five chlorides and bromides, the gap in r²SCAN with a U was up to 1.5 eV too narrow.", "r²SCAN+U can choose the wrong magnetic order, or give one to a crystal that really has none."], "caution": "The crystal's structure or ground state is in some doubt; see the notes after the results.", "structure": {"cell": {"a": 19.779, "b": 6.116, "c": 14.239, "beta": 119.14}, "sites": [["Fr", "8f", 0.2021, 0.5111, 0.3289], ["Cr", "4a", 0, 0, 0], ["O", "8f", 0.0296, 0.2866, 0.9634], ["O", "8f", 0.0619, 0.1544, 0.4422], ["H", "8f", 0.0327, 0.235, 0.3746], ["H", "8f", 0.0132, 0.3226, 0.8882], ["H", "8f", 0.1026, 0.2569, 0.4915], ["H", "8f", 0.0834, 0.3403, 0.0059], ["Cl", "4e", 0, 0.4892, 0.25], ["Cl", "8f", 0.1076, 0.0106, 0.1693], ["Cl", "8f", 0.1869, 0.5093, 0.0683]], "relaxed_in": "r²SCAN+U (U = 1 eV on Cr)", "starting_structure": "a guess, made by putting other elements into another crystal's structure, with its cell estimated from like compounds, by learned potentials and a fit to DFT's volumes"}, "values": {"mean_charges_e": {"Fr": 0.89, "Cr": 1.87, "O": -1.23, "H": 0.63, "Cl": -0.75}, "charges_of_unlike_sites_e": {"Cl1": -0.78, "Cl2": -0.69, "Cl3": -0.79}, "mean_basin_volumes_Å3": {"Fr": 43.5, "Cr": 8.2, "O": 17.1, "H": 2.0, "Cl": 34.8}}, "ground_state": {"method": "r²SCAN+U", "program": "our DFT code", "energy_above_hull_meV_per_atom": 0, "magnetic_order": "ferromagnetic", "kind_of_order_is_decided_in_this_method": false}, "notes_on_the_results": {"notes": ["The basins leave out 6% of the cell, where the density is under 0.001 electrons per bohr³.", "The remaining notes are on the crystal's structure and ground state.", "The crystal's relaxation moved far from the starting structure.", "The magnetic order is undecided, since the lowest states are too close to rank with confidence.", "The gap depends on the order: in r²SCAN+U and on the same k-points, another state, with opposed spins and no net moment, has a gap that is 0.10 eV wider."]}, "run_times": {"this_property": ["Our DFT code, r²SCAN+U single point with Bader charges (40 atoms, 60 k-points, spin-polarised): 1.8 min on 16 vCPUs (Intel Xeon)."]}}